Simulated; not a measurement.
{"series": "A molecule breaks one of a surface atom's bonds (the proton's relay: none; the surface: Si(110), with one F on each top Si atom; the site: 1; the bond: to *SiF (a chain bond); the atom's end groups: F; the atom's bonds to the solid: 3)", "what_changes": "the etchant", "about": "These values are gathered from the members' own records, and the series may have further members that aren't given here. A pair of members is compared in the methods that have both. The methods disagree on it if two put it in opposite orders, each by more than any stated margin, and it's otherwise too close to tell if one is within that margin. Signs are counted likewise. A percentage is null where the mean size is within the margin. Agreement between methods doesn't show that they're right.", "quantities": [{"quantity": "the barrier from the lowest earlier minimum on the surface to the saddle, in eV"}, {"quantity": "the largest rise on the whole way from the reactants to the products, any desorption included, in eV"}, {"quantity": "the saddle's energy from the gas, in eV"}, {"quantity": "the adsorption energy, in eV", "methods_and_checks": [{"for": ["Br₂", "Cl₂"], "about": "Plane-wave PAW DFT on slabs in VASP 6.6.1, with no zero-point terms. A learned potential proposed the structures, r²SCAN+rVV10 converged them, and any other method is a single point on those. Where 17 saddles from the same search were set against experiments, mostly for small molecules on silicon and metals, r²SCAN+rVV10's energy from the gas was off by 0.38 eV on average (70% of their mean size), and too low in 16. Against seven measured activation energies of eliminations from silanes, halodisilanes and germanes in the gas, r²SCAN+rVV10 with zero-point terms was off by 0.18 eV on average (8%), and missed our mark on the changes between like reactions (0.28 eV off, or about 100% of their mean size). On those molecules ωB97M-V (7%) and CCSD(T) (5%) met our marks. The highest step of one atom's removal didn't predict the measured activation energies of eight whole etches of Si and SiO₂, and missed our mark. Three of those, all by halogens or their atoms, had a stage for which no path to a stable product was found, and the other five were off by 0.8 eV on average (about 80%). These checks, and any counts of repeated searches, are from calculations in our DFT code, another code. The quickest 26 of 28 steps that were searched afresh in both codes had the same sort of outcome, though in one a search found only a part of the path. Their r²SCAN+rVV10 barriers and other energies differed by a mean 0.018 eV (under 2%), and by at most 0.05 eV but for two reaction energies (0.13 and 0.28 eV), whose searches probably found different products. The other 2 weren't compared. RPBE has no dispersion term, so can put a state that dispersion binds, as it does a large adsorbed molecule, far too high. The methods' agreement is therefore also counted without it."}, {"for": ["F₂", "HCl", "HF", "H₂O"], "about": "Plane-wave PAW DFT on slabs in VASP 6.6.1, with no zero-point terms. A learned potential proposed the structures, r²SCAN+rVV10 converged them, and any other method is a single point on those. Where 17 saddles from the same search were set against experiments, mostly for small molecules on silicon and metals, r²SCAN+rVV10's energy from the gas was off by 0.38 eV on average (70% of their mean size), and too low in 16. Against seven measured activation energies of eliminations from silanes, halodisilanes and germanes in the gas, r²SCAN+rVV10 with zero-point terms was off by 0.18 eV on average (8%), and missed our mark on the changes between like reactions (0.28 eV off, or about 100% of their mean size). On those molecules ωB97M-V (7%) and CCSD(T) (5%) met our marks. The highest step of one atom's removal didn't predict the measured activation energies of eight whole etches of Si and SiO₂, and missed our mark. Three of those, all by halogens or their atoms, had a stage for which no path to a stable product was found, and the other five were off by 0.8 eV on average (about 80%). These checks, and any counts of repeated searches, are from calculations in our DFT code, another code. The quickest 26 of 28 steps that were searched afresh in both codes had the same sort of outcome, though in one a search found only a part of the path. Their r²SCAN+rVV10 barriers and other energies differed by a mean 0.018 eV (under 2%), and by at most 0.05 eV but for two reaction energies (0.13 and 0.28 eV), whose searches probably found different products. The other 2 weren't compared. RPBE has no dispersion term, so can put a state that dispersion binds, as it does a large adsorbed molecule, far too high. The methods' agreement is therefore also counted without it. A value “on a cluster” is a hybrid's on the slab, corrected to the named method on a cluster that is cut from it, and so isn't independent of that hybrid's."}], "members": [{"member": "Br₂", "note": "Its own record lists a doubt. A search for the etchant's first reaction there has a record of its own.", "r²SCAN+rVV10": -0.32, "HSE06-D3(BJ)": -0.3, "rev-vdW-DF2": -0.28, "RPBE": 0.27}, {"member": "Cl₂", "note": "Its own record lists a doubt. A search for the etchant's first reaction there has a record of its own.", "r²SCAN+rVV10": -0.28, "HSE06-D3(BJ)": -0.22, "rev-vdW-DF2": -0.23, "RPBE": 0.22}, {"member": "F₂", "note": "Its own record lists a doubt. A search for the etchant's first reaction there has a record of its own.", "r²SCAN+rVV10": -0.15, "CCSD(T) on a cluster": -0.08, "HSE06-D3(BJ)": -0.05, "rev-vdW-DF2": -0.1, "RPBE": 0.1, "ωB97M-V on a cluster": -0.08}, {"member": "HCl", "r²SCAN+rVV10": -0.24, "CCSD(T) on a cluster": -0.17, "HSE06-D3(BJ)": -0.18, "rev-vdW-DF2": -0.2, "RPBE": 0.14, "ωB97M-V on a cluster": -0.2}, {"member": "HF", "r²SCAN+rVV10": -0.29, "CCSD(T) on a cluster": -0.18, "HSE06-D3(BJ)": -0.18, "rev-vdW-DF2": -0.2, "RPBE": 0.06, "ωB97M-V on a cluster": -0.22}, {"member": "H₂O", "r²SCAN+rVV10": -0.43, "CCSD(T) on a cluster": -0.31, "HSE06-D3(BJ)": -0.32, "rev-vdW-DF2": -0.36, "RPBE": 0.03, "ωB97M-V on a cluster": -0.38}], "agreement": {"margin": 0.03, "all methods but RPBE and CCSD(T) on a cluster and ωB97M-V on a cluster": {"on_each_member's_sign": {"agree": 6, "disagree": 0}, "on_each_pair's_order": {"agree": 10, "disagree": 0, "too_close_to_tell": 5}}, "all methods": {"on_each_member's_sign": {"agree": 0, "disagree": 5, "too_close_to_tell": 1}, "on_each_pair's_order": {"agree": 4, "disagree": 8, "too_close_to_tell": 3}}, "HSE06-D3(BJ) against r²SCAN+rVV10": {"on_each_member's_sign": {"agree": 6, "disagree": 0}, "on_each_pair's_order": {"agree": 11, "disagree": 0, "too_close_to_tell": 4}, "mean_difference": 0.0767, "mean_absolute_difference_as_percent_of_the_mean_size": 26.9, "mean_absolute_difference_in_changes_between_members_as_percent_of_their_mean_size": 38.8}, "rev-vdW-DF2 against r²SCAN+rVV10": {"on_each_member's_sign": {"agree": 6, "disagree": 0}, "on_each_pair's_order": {"agree": 11, "disagree": 0, "too_close_to_tell": 4}, "mean_difference": 0.0567, "mean_absolute_difference_as_percent_of_the_mean_size": 19.9, "mean_absolute_difference_in_changes_between_members_as_percent_of_their_mean_size": 20.6}, "RPBE against r²SCAN+rVV10": {"on_each_member's_sign": {"agree": 0, "disagree": 5, "too_close_to_tell": 1}, "on_each_pair's_order": {"agree": 6, "disagree": 6, "too_close_to_tell": 3}, "mean_difference": 0.422, "mean_absolute_difference_as_percent_of_the_mean_size": 148.0, "mean_absolute_difference_in_changes_between_members_as_percent_of_their_mean_size": 135.2}, "CCSD(T) on a cluster against r²SCAN+rVV10": {"on_each_member's_sign": {"agree": 4, "disagree": 0}, "on_each_pair's_order": {"agree": 5, "disagree": 0, "too_close_to_tell": 1}, "mean_difference": 0.0925, "mean_absolute_difference_as_percent_of_the_mean_size": 33.3, "mean_absolute_difference_in_changes_between_members_as_percent_of_their_mean_size": 21.3}, "ωB97M-V on a cluster against r²SCAN+rVV10": {"on_each_member's_sign": {"agree": 4, "disagree": 0}, "on_each_pair's_order": {"agree": 5, "disagree": 0, "too_close_to_tell": 1}, "mean_difference": 0.0575, "mean_absolute_difference_as_percent_of_the_mean_size": 20.7, "mean_absolute_difference_in_changes_between_members_as_percent_of_their_mean_size": 12.4}}}, {"quantity": "the reaction energy, in eV", "methods_and_checks": [{"for": ["Br₂", "Cl₂"], "about": "Plane-wave PAW DFT on slabs in VASP 6.6.1, with no zero-point terms. A learned potential proposed the structures, r²SCAN+rVV10 converged them, and any other method is a single point on those. Where 17 saddles from the same search were set against experiments, mostly for small molecules on silicon and metals, r²SCAN+rVV10's energy from the gas was off by 0.38 eV on average (70% of their mean size), and too low in 16. Against seven measured activation energies of eliminations from silanes, halodisilanes and germanes in the gas, r²SCAN+rVV10 with zero-point terms was off by 0.18 eV on average (8%), and missed our mark on the changes between like reactions (0.28 eV off, or about 100% of their mean size). On those molecules ωB97M-V (7%) and CCSD(T) (5%) met our marks. The highest step of one atom's removal didn't predict the measured activation energies of eight whole etches of Si and SiO₂, and missed our mark. Three of those, all by halogens or their atoms, had a stage for which no path to a stable product was found, and the other five were off by 0.8 eV on average (about 80%). These checks, and any counts of repeated searches, are from calculations in our DFT code, another code. The quickest 26 of 28 steps that were searched afresh in both codes had the same sort of outcome, though in one a search found only a part of the path. Their r²SCAN+rVV10 barriers and other energies differed by a mean 0.018 eV (under 2%), and by at most 0.05 eV but for two reaction energies (0.13 and 0.28 eV), whose searches probably found different products. The other 2 weren't compared. RPBE has no dispersion term, so can put a state that dispersion binds, as it does a large adsorbed molecule, far too high. The methods' agreement is therefore also counted without it."}, {"for": ["F₂", "HCl", "HF", "H₂O"], "about": "Plane-wave PAW DFT on slabs in VASP 6.6.1, with no zero-point terms. A learned potential proposed the structures, r²SCAN+rVV10 converged them, and any other method is a single point on those. Where 17 saddles from the same search were set against experiments, mostly for small molecules on silicon and metals, r²SCAN+rVV10's energy from the gas was off by 0.38 eV on average (70% of their mean size), and too low in 16. Against seven measured activation energies of eliminations from silanes, halodisilanes and germanes in the gas, r²SCAN+rVV10 with zero-point terms was off by 0.18 eV on average (8%), and missed our mark on the changes between like reactions (0.28 eV off, or about 100% of their mean size). On those molecules ωB97M-V (7%) and CCSD(T) (5%) met our marks. The highest step of one atom's removal didn't predict the measured activation energies of eight whole etches of Si and SiO₂, and missed our mark. Three of those, all by halogens or their atoms, had a stage for which no path to a stable product was found, and the other five were off by 0.8 eV on average (about 80%). These checks, and any counts of repeated searches, are from calculations in our DFT code, another code. The quickest 26 of 28 steps that were searched afresh in both codes had the same sort of outcome, though in one a search found only a part of the path. Their r²SCAN+rVV10 barriers and other energies differed by a mean 0.018 eV (under 2%), and by at most 0.05 eV but for two reaction energies (0.13 and 0.28 eV), whose searches probably found different products. The other 2 weren't compared. RPBE has no dispersion term, so can put a state that dispersion binds, as it does a large adsorbed molecule, far too high. The methods' agreement is therefore also counted without it. A value “on a cluster” is a hybrid's on the slab, corrected to the named method on a cluster that is cut from it, and so isn't independent of that hybrid's."}], "members": [{"member": "Br₂", "note": "Its own record lists a doubt. A search for the etchant's first reaction there has a record of its own.", "r²SCAN+rVV10": -1.28, "HSE06-D3(BJ)": -1.19, "rev-vdW-DF2": -0.97, "RPBE": 0.35}, {"member": "Cl₂", "note": "Its own record lists a doubt. A search for the etchant's first reaction there has a record of its own. It's to the lowest product found. The first search's product gives -1.80 eV in r²SCAN+rVV10. The lowest product also has Si49–F82 formed, which its energy includes.", "r²SCAN+rVV10": -2.24, "HSE06-D3(BJ)": -2.04, "rev-vdW-DF2": -1.88, "RPBE": -0.67}, {"member": "F₂", "note": "Its own record lists a doubt. A search for the etchant's first reaction there has a record of its own.", "r²SCAN+rVV10": -7.06, "CCSD(T) on a cluster": -6.98, "HSE06-D3(BJ)": -6.66, "rev-vdW-DF2": -6.48, "RPBE": -5.55, "ωB97M-V on a cluster": -7.06}, {"member": "HCl", "r²SCAN+rVV10": 0.09, "CCSD(T) on a cluster": 0.23, "HSE06-D3(BJ)": 0.19, "rev-vdW-DF2": 0.21, "RPBE": 0.97, "ωB97M-V on a cluster": 0.11}, {"member": "HF", "r²SCAN+rVV10": -0.39, "CCSD(T) on a cluster": -0.24, "HSE06-D3(BJ)": -0.13, "rev-vdW-DF2": -0.18, "RPBE": 0.41, "ωB97M-V on a cluster": -0.33}, {"member": "H₂O", "r²SCAN+rVV10": -0.24, "CCSD(T) on a cluster": -0.12, "HSE06-D3(BJ)": -0.04, "rev-vdW-DF2": -0.06, "RPBE": 0.66, "ωB97M-V on a cluster": -0.21}], "agreement": {"margin": 0.03, "all methods but RPBE and CCSD(T) on a cluster and ωB97M-V on a cluster": {"on_each_member's_sign": {"agree": 6, "disagree": 0}, "on_each_pair's_order": {"agree": 15, "disagree": 0}}, "all methods": {"on_each_member's_sign": {"agree": 3, "disagree": 3}, "on_each_pair's_order": {"agree": 15, "disagree": 0}}, "HSE06-D3(BJ) against r²SCAN+rVV10": {"on_each_member's_sign": {"agree": 6, "disagree": 0}, "on_each_pair's_order": {"agree": 15, "disagree": 0}, "mean_difference": 0.208, "mean_absolute_difference_as_percent_of_the_mean_size": 11.1, "mean_absolute_difference_in_changes_between_members_as_percent_of_their_mean_size": 4.8}, "rev-vdW-DF2 against r²SCAN+rVV10": {"on_each_member's_sign": {"agree": 6, "disagree": 0}, "on_each_pair's_order": {"agree": 15, "disagree": 0}, "mean_difference": 0.293, "mean_absolute_difference_as_percent_of_the_mean_size": 15.6, "mean_absolute_difference_in_changes_between_members_as_percent_of_their_mean_size": 6.9}, "RPBE against r²SCAN+rVV10": {"on_each_member's_sign": {"agree": 3, "disagree": 3}, "on_each_pair's_order": {"agree": 15, "disagree": 0}, "mean_difference": 1.22, "mean_absolute_difference_as_percent_of_the_mean_size": 64.5, "mean_absolute_difference_in_changes_between_members_as_percent_of_their_mean_size": 16.0}, "CCSD(T) on a cluster against r²SCAN+rVV10": {"on_each_member's_sign": {"agree": 4, "disagree": 0}, "on_each_pair's_order": {"agree": 6, "disagree": 0}, "mean_difference": 0.122, "mean_absolute_difference_as_percent_of_the_mean_size": 6.3, "mean_absolute_difference_in_changes_between_members_as_percent_of_their_mean_size": 1.1}, "ωB97M-V on a cluster against r²SCAN+rVV10": {"on_each_member's_sign": {"agree": 4, "disagree": 0}, "on_each_pair's_order": {"agree": 6, "disagree": 0}, "mean_difference": 0.0275, "mean_absolute_difference_as_percent_of_the_mean_size": 1.4, "mean_absolute_difference_in_changes_between_members_as_percent_of_their_mean_size": 0.9}}}]}